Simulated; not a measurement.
{"formula": "Y5MgS6", "space_group": "C2/m", "property": "plasma frequency and Fermi velocity", "method": {"name": "r²SCAN", "program": "The DFT code and BoltzTraP2 26.3.1", "known_error": "In our tests on 28 metals, its plasma frequencies missed the measured ones by 13% in the median and were mostly too high, most of all in the magnets Fe and FeSn, at 1.7 and 2.6 times the measured."}, "notes": ["BoltzTraP2 interpolated the bands from 1828 irreducible k-points. The sums over the Fermi surface are at 300 K, without spin–orbit coupling. The plasma frequency is Drude's, unscreened. All electrons are taken to have one mean free path λ, which isn't calculated. Correlations that make electrons heavier are left out."], "structure": {"cell": {"a": 6.71, "b": 11.675, "c": 6.699, "beta": 109.59}, "sites": [["Y", "2a", 0, 0, 0], ["Y", "4g", 0, 0.3304, 0], ["Y", "4h", 0, 0.1669, 0.5], ["Mg", "2d", 0, 0.5, 0.5], ["S", "4i", 0.2632, 0, 0.741], ["S", "8j", 0.2398, 0.3405, 0.7414]], "relaxed_in": "r²SCAN", "starting_structure": "a calculated one from the Alexandria database"}, "values": {"plasma_frequency_eV": 3.68, "rms_fermi_velocity_1e5_m_per_s": 5.53, "resistivity_times_mean_free_path_1e-16_ohm_m2": 22.0, "lowest_plasma_frequency_eV": 3.08, "highest_plasma_frequency_eV": 4.29, "resistivity_times_mean_free_path_along_best_axis_1e-16_ohm_m2": 17.3, "resistivity_times_mean_free_path_along_worst_axis_1e-16_ohm_m2": 28.0}, "ground_state": {"method": "r²SCAN", "program": "dft", "energy_above_hull_meV_per_atom": 47, "magnetic_order": "none"}, "notes_on_the_results": {"notes": ["The plasma frequency is 4.29 eV at 2° from [101], 3.57 along b and 3.08 at 2° from [10−1], with a root mean square of 3.68. On their own k-mesh, these sums have 0.35 states per eV and atom at the Fermi level.", "The resistivity times λ is 17.3 × 10⁻¹⁶ Ω m² at 2° from [101], 23.4 along b and 28.0 at 2° from [10−1], with a harmonic mean of 22.0."]}, "run_times": {"this_property": ["r²SCAN single point with band energies, 7 runs (12 atoms, 192 k-points): from 10 s (bands at 94 k-points) to 48 s (bands at 1,828 k-points) on 16 vCPUs (AMD EPYC), summing to 2.9 min.", "BoltzTraP2, band interpolation and Boltzmann transport, 4 runs (12 atoms, 6 bands): from 4 s (94 irreducible k-points) to 16 s (1,828 irreducible k-points) on 4 vCPUs (AMD EPYC), summing to 32 s.", "Together these used 49 vCPU-minutes."]}}